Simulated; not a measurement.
{"formula": "Rb2KMoF6", "space_group": "Fm-3m", "property": "magnetic ground state among collinear orders", "method": {"name": "r²SCAN+U (U = 2.7 eV on Mo)", "program": "dft", "known_error": "On oxides and halides with a U in our tests, it told rightly whether a magnet has a net moment or is an antiferromagnet in 158 of 184, missed measured ordered moments by 0.3 μB on average, and gave an order to 10 of 11 that really have none. Its competing phases and elements may have used one too. Put on one zero, their energies agreed within 0.13 meV per atom in nine of ten, but about one magnetic run in fifty ended in another state."}, "notes": ["The moments are spins alone, and a site's is that within a sphere whose radius is about 0.4 of its atom's shortest bond. That holds only a third to three quarters of a 4d or 5d ion's spin.", "A real form can lie above another if it is made at high pressure or temperature. DFT can also misrank two forms, as r²SCAN puts rutile above anatase, and hcp Co above bcc.", "The gap in r²SCAN+U may be too narrow, but a U on Mo or W can also open a gap in a crystal that is really a metal."], "caution": "Some of these results are doubtful; see the notes after them.", "structure": {"cell": {"a": 9.083}, "sites": [["Rb", "8c", 0.25, 0.25, 0.25], ["K", "4a", 0, 0, 0], ["Mo", "4b", 0.5, 0.5, 0.5], ["F", "24e", 0.2735, 0, 0]], "relaxed_in": "r²SCAN+U (U = 2.7 eV on Mo)", "starting_structure": "a calculated one from the Materials Project"}, "values": {"magnetic_order": "ferromagnetic", "kind_of_order_is_decided_in_this_method": false, "net_moment_μB_per_formula_unit": 3.0, "magnetisation_T": 0.19, "site_moments_μB": {"Mo": 1.73, "F": 0.03}, "list_of_orders": [{"order": "spins opposed in 2/3 of the Mo–Mo pairs at 6.42 Å", "energy_meV_per_magnetic_atom": -0.2}, {"order": "spins opposed in half of the Mo–Mo pairs at 6.42 Å", "energy_meV_per_magnetic_atom": -0.1}, {"order": "parallel spins", "energy_meV_per_magnetic_atom": 0}, {"order": "no moments", "energy_meV_per_magnetic_atom": 3874}]}, "ground_state": {"method": "r²SCAN+U", "program": "dft", "energy_above_hull_meV_per_atom": 12}, "notes_on_the_results": {"notes": ["By their coarse meshes of k-points, the list's energies can be several meV off.", "The lowest orders that were compared lie within 1 meV per magnetic atom of each other, so in this method the crystal would order only below about 10 K, if at all, unless other pairs of spins couple more strongly.", "The crystal lies 12 meV per atom above another structure of this formula, one from our own calculations in space group I4/m.", "The magnetic order is undecided, since the lowest states are too close to rank with confidence. One of them has opposed spins and no net moment, and the values are for another.", "No state is clearly lower than this one, of those found from four collinear starts. The list's distances and energies, per Mo, are from rougher runs with fewer k-points, on the structure relaxed from parallel spins. With the full k-points, and relaxed only where that promised a gain, the best other state lies 0.2 meV per Mo lower. That is so slight that parallel spins are shown by convention. The gap depends on the order: in r²SCAN+U and on the same k-points, another state, with opposed spins and no net moment, has a gap that is 0.08 eV wider. In the list, the state at +3874 is a metal."]}}